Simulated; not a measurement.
{"formula": "YAlF6", "space_group": "Fm-3m", "property": "point defect", "of": {"defect": "S on F's site"}, "method": {"name": "r²SCAN supercell at one k-point, searched from several starting structures in PBEsol, corrected for its size, and set against HSE06's band edges", "program": "VASP 6.6.1, with our DFT code for the band edges and the permittivity, and pydefect 0.10.1 for the correction", "known_error": "Twenty-four acceptors' levels were 0.26 eV from measured ones on average, and mostly too deep; formation energies were 0.5 eV off for Schottky and Frenkel pairs, nearly all in halides, and a like calculation of neutral oxygen vacancies was 0.8 eV off."}, "notes": ["Only the nearest neighbours are listed, so longer bonds may be left out.", "The remaining notes are on the crystal's structure and ground state.", "The gap of a halide in r²SCAN is typically 25 to 35% too narrow, by our tests."], "caution": "Some of these results are doubtful; see the notes after them.", "values": {"stable_charges": null, "transition_levels": null, "formation_energy_with_fermi_level_at_valence_band_top_eV": null, "formation_energy_with_fermi_level_in_mid_gap_eV": null}, "structure": {"cell": {"a": 7.949}, "sites": [["Y", "4a", 0, 0, 0], ["Al", "4b", 0.5, 0.5, 0.5], ["F", "24e", 0.273, 0, 0]], "relaxed_in": "r²SCAN", "starting_structure": "a calculated one from the Alexandria database"}, "ground_state": {"method": "r²SCAN", "program": "our DFT code", "energy_above_hull_meV_per_atom": 43, "magnetic_order": "none"}, "notes_on_the_results": {"notes": ["Charges from +3 to −1 were calculated, in a supercell of 48 atoms whose images lie 9.7 Å apart. There, at one mean-value k-point, away from Γ, VASP relaxed 16 defect structures with PBEsol, and then, with r²SCAN, the best at each charge that the defect held. A relaxation stops, often at its first step in the second functional, once it is predicted to gain under 4 meV more in the first or 8 meV in the second, and that gain is counted. One that runs out of steps may have up to 50 meV left. The size correction (after Kumagai and Oba) uses a static permittivity of 5.1.", "The band edges are HSE06's, by our DFT code, 9.6 eV apart. Aligned by the mean electrostatic potential, HSE06's valence-band top lies 1.11 eV below r²SCAN's, and its conduction-band bottom 0.27 eV above r²SCAN's, whose gap is 8.18 eV with the supercell's settings. Unless it is said below, a deep level stays put while those edges move, so its depth changes by that edge's shift.", "The defect's levels aren't settled, since at a charge of +3 the whole cell rearranged. Started from the same rearrangement, the perfect supercell gains nothing that matters in PBEsol, so the rearrangement is the defect's own, and reaches too far for this cell.", "The study goes on without counting those runs of the defect, so none of the numbers below is settled. That leaves no calculated state at a charge of +3, though one there may be stable. It may lie far lower, so any formation energy below may be far too high, and any charge beyond those that were calculated is a guess. As the Fermi level rises through the gap, the defect's charge goes from +2 to +1, then 0, then −1. (+2/+1) lies 2.51 eV above the valence-band top and 7.06 eV below the conduction-band bottom. (+1/0) lies 3.67 eV above the valence-band top and 5.90 eV below the conduction-band bottom. (0/−1) lies 5.14 eV above the valence-band top and 4.42 eV below the conduction-band bottom. A missing state could only deepen the acceptor level.", "At a charge of −1, it has 1 Al at 2.26 Å and 2 Y at 2.58 to 2.87 Å, where F had 1 Al at 1.80 Å and 1 Y at 2.17 Å, and lies 1.2 Å off the site, and one F atom has moved 1.2 Å away from the defect's site. At a charge of 0, with one unpaired electron and 85% of the atoms' spin on one S, it has 1 Al at 2.36 Å, 1 Y at 2.68 Å and 2 F at 2.78 to 2.81 Å, where F had 1 Al at 1.80 Å, 1 Y at 2.17 Å and 2 F at 2.55 Å, and lies 1.3 Å off the site, and 3 F atoms have moved 0.6 to 0.8 Å off their sites. At a charge of +1, it has 1 F at 1.67 Å, where F had 1 Al at 1.80 Å and 1 Y at 2.17 Å (of which 1 Y is now 3.01 Å away and 1 Al is now 2.25 Å away), and lies 1.4 Å off the site, and one F atom has moved 2.0 Å off its site. At a charge of +2, with one unpaired electron and 77% of the atoms' spin on one S, it has 1 F at 1.77 Å, where F had 1 Al at 1.80 Å and 1 Y at 2.17 Å (of which 1 Y is now 2.86 Å away and 1 Al is now 3.00 Å away), and lies 1.8 Å off the site.", "Formation energy, not settled: 2.22 eV with the Fermi level in mid-gap (−3.95 eV at the valence-band top and −2.20 eV at the conduction-band bottom), under the conditions of growth that favour the defect most, with chemical potentials, counted from the elements at 0 K, of 0.00 eV for S and −3.95 eV for F, in equilibrium with elemental S, solid YF₃ from the Materials Project and solid YSF from the Materials Project. Where the energy is below zero, the defect would form until it had moved the Fermi level. These energies put the crystal 43 meV per atom above its competing phases of other formulas, so it is taken as level with them, which narrows the chemical potentials' range or fixes them.", "At a charge of −1 the defect can capture a hole from the valence-band top, which frees 5.14 eV. Its luminescence isn't settled, since its levels aren't, so these numbers are only for information. The atoms then move, by 7.3 amu^½ Å in mass-weighted distance, and give 1.65 eV to phonons, so the emission peaks at 3.49 eV. Of that relaxation, 0.69 eV is the correction for the cell's size, mostly for the ions' polarisation beyond it. The motion and its forces are only those within the cell. By the forces that set off that motion, the phonons' mean energy is 44 meV, and so the Huang–Rhys factor is 38. That makes the band 0.63 eV wide at half its height in the cold, and 0.76 eV at 300 K. The two states' parabolas cross 1.8 eV up, which is the classical barrier to capture without light. Any error in HSE06's gap passes into these energies.", "At a charge of +3 at least one starting structure didn't settle, or rearranged the whole cell, and is left out.", "These further numbers aren't settled. A state at a charge of +3 isn't counted, since the whole cell rearranged. If it is counted, then by r²SCAN's own states, at +3, +2, +1, 0 and −1, (+3/+2) lies 1.77 eV above the valence-band top."]}, "run_times": {"this_property": ["Our DFT code, r²SCAN single point (8 atoms, 4×4×4 k-mesh): 6 s on 4 vCPUs (Intel Xeon).", "Our DFT code, HSE06 single point (8 atoms, 4×4×4 k-mesh): 13 s on 16 vCPUs (Intel Xeon).", "Our DFT code, r²SCAN single point with band energies (8 atoms, 5×5×5 k-mesh, bands at 4 k-points): 6 s on 4 vCPUs (Intel Xeon).", "Our DFT code, r²SCAN DFPT Γ-point phonons, permittivity and Born charges with their ground state (8 atoms, 4×4×4 k-mesh, further k-points of its own for the field's response): 30 s on 4 vCPUs (Intel Xeon).", "pydefect, finite-size charge corrections, 17 runs: 2 to 3 s each on 4 vCPUs (AMD EPYC), summing to 40 s.", "Its runs, timed or not, include those on the perfect crystal, and any on an element, but not those behind its hull of competing phases."]}}